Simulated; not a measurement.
{"what": "One Xe atom of 4 eV hits bare Pt(111), at 45° from the normal, as an ion from a plasma would", "aimed_at": "point 3 of an evenly scattered sequence, travelling at 234° from the x axis", "series": "Other records change one of the energy, the projectile, the angle, the aim and the surface.", "method": "Born–Oppenheimer dynamics on r²SCAN forces from plane-wave PAW DFT in VASP, at a cutoff of 400 eV, with the PAW files Pt and Xe_GW, the Γ point, Gaussian smearing of 0.2 eV and no dipole correction. Our script moved the atoms by velocity Verlet, with a varying time step. The slab was relaxed in r²SCAN, to forces of 0.02 eV/Å, and starts at rest, with no thermal or zero-point motion. The Xe arrives as a neutral atom with 4 eV far from the surface, and stands for an ion that has been neutralised on its way in. The atoms at the slab's back are on weak springs, with friction and a mass of at least 16 daltons, so that they take up the shock as a deep solid would. Atoms over 5.5 Å to the side of the first contact have a weaker friction, which takes up what would have spread sideways, unless the projectile has touched them or they're off their sites. Spin-polarised states are tried as atoms come loose, but only for H and for those with two or more unpaired electrons when free, and not always for fast ones, which can be taken out from 1 Å beyond a bond's length. If a trial's state is lower, and the atom or group that gains the moment is loose, that gets the difference back as motion, having been pulled back by too high a state. Otherwise the difference is lost. Whatever comes clear of the slab is taken out of the cell, and its energy is corrected for the rest of its way by calculating it and the slab apart. The run ends 60 fs after the last atom had 1 eV or was on its way out, or at a limit of time or steps. It goes on for up to 510 fs after the hardest collision while a halogen, or a projectile heavier than He, is driven in and most of the energy is potential, since it may then rebound. If a bond has changed, an atom other than H is over 2 Å from its place, or the slab has gained or lost an atom, it's then relaxed with its back held, which is a sudden quench.", "surface": "The slab was cut from the bulk crystal, with 5 atomic layers. The lowest 2 are held at the bulk's places. For this impact it was repeated sideways, to 2.33 times the area. The cell is Pt₁₄₀, over 187 Å², and 9.0 Å thick. Here only 28 atoms count as its back, and the rest are free.", "known_errors": "This is one trajectory, and no yield or mean. The first collision changes smoothly with the aim and the energy, but what leaves and what damage stays can change wholly with a shift of a few tenths of an Å, as a real surface's vibrations would bring. The surface is undamaged, where one under a plasma is soon disordered. The electrons stay in their ground state, so an ion's neutralisation energy and any heating of the electrons are left out. The usual cells' sizes and frictions were tested with the learned potential NEP89 and a ZBL repulsion, on 780 impacts of Ar at 25 to 75 eV on 13 surfaces, against cells of about 800 to 1,500 atoms, which for the amorphous ones were wider but no deeper. The projectile's fate was the same in 97%, and the energy that it kept differed by a mean 0.4% of the impact's. Where either cell lost an atom off its top, both lost as many in about 70%. The counts of broken bonds differed by 28% of their mean. In r²SCAN this method passed our check against measured scattering and trapping of noble gases on Pt and W, which doesn't test damage or sputtering. For Xe of 4 to 14 eV on Pt(111), the 89 of 96 trajectories that left at the measured angles lost a mean 47% of their energy, against 53% measured at 800 K (Rettner, Barker and Bethune, Phys. Rev. Lett. 67, 2183 (1991), read off a later replot). Their mean error was 11% of the loss, and 34% of its larger changes, of which 94% had the right sign. That met the mark that we had set beforehand. Of He atoms of 8, 15 and 25 eV on W(100), in a narrower cell of 64 atoms with the c(2×2) reconstruction, 0 of 32, 4 of 32, 9 of 32 weren't reflected, which a thin slab and a short run overstate, against 1%, 6%, 20% measured (van Gorkum and Kornelsen, Radiat. Eff. 52, 25 (1980)). That met the mark that we had set beforehand.", "depths": "Depths count down from the host's top, which is the highest atom of its own elements in the slab at rest, outside any loose molecule, and are negative above that. Bonds are judged by distance.", "first_atoms_near_the_line_of_flight_in_r²SCAN": [{"atom": "Pt", "depth_Å": 0.0, "off_the_line_by_Å": 1.08, "bonded_to": "9 Pt", "its_shortest_bond_Å": 2.77, "Bader_charge_e": -0.05}, {"atom": "Pt", "depth_Å": 0.0, "off_the_line_by_Å": 1.87, "bonded_to": "9 Pt", "its_shortest_bond_Å": 2.77, "Bader_charge_e": -0.05}, {"atom": "Pt", "depth_Å": 0.0, "off_the_line_by_Å": 1.25, "bonded_to": "9 Pt", "its_shortest_bond_Å": 2.77, "Bader_charge_e": -0.05}, {"atom": "Pt", "depth_Å": 2.33, "off_the_line_by_Å": 1.53, "bonded_to": "12 Pt", "its_shortest_bond_Å": 2.77, "Bader_charge_e": 0.04}], "outcome_in_r²SCAN": "The Xe is reflected, and keeps 2.49 eV (62.2% of its energy). Nothing else leaves within 461 fs. No bond is left broken or new.", "the_trajectory_in_r²SCAN": {"fs": 461, "steps": 82, "the_projectile's_greatest_depth_Å": -1.97, "its_closest_approaches_Å": {"Pt": 2.41}, "what_came_clear": [{"what": "Xe", "through": "the top", "clear_after_fs": 401, "kinetic_energy_far_away_eV": 2.49, "degrees_from_the_normal": 52, "turned_by_degrees": 83, "cost_of_the_rest_of_its_way_when_taken_out_eV": 0.04}], "greatest_kinetic_energy_of_one_of_the_slab's_atoms_eV": {"Pt": {"in_the_trajectory": 0.34, "from_a_head-on_collision_of_two_free_atoms": 3.85}}, "where_the_energy_is_at_the_end_eV": {"the_motion_of_all_that_left": 2.49, "the_motion_of_all_that_stayed": 0.44, "potential_energy": 0.71, "taken_up_by_friction": 0.35, "lost_by_the_total's_error": 0.0}, "some_steps": {"columns": ["fs", "the projectile's depth, Å", "its kinetic energy, eV", "its nearest atom, Å", "the slab's kinetic energy, eV", "the potential energy, eV"], "rows": [[1.3, -4.24, 4.07, "Pt 4.47", 0.0, -0.07], [27.2, -3.79, 4.1, "Pt 3.94", 0.0, -0.1], [53.6, -3.33, 4.12, "Pt 3.42", 0.0, -0.12], [80.1, -2.86, 4.01, "Pt 2.95", 0.0, -0.02], [107.4, -2.42, 3.49, "Pt 2.59", 0.02, 0.49], [137.1, -2.07, 2.51, "Pt 2.50", 0.2, 1.29], [161.1, -1.97, 1.93, "Pt 2.41", 0.49, 1.58], [173.1, -1.99, 1.87, "Pt 2.43", 0.63, 1.51], [245.1, -2.68, 2.55, "Pt 3.30", 0.48, 0.95], [281.1, -3.14, 2.61, "Pt 3.55", 0.39, 0.95], [317.1, -3.59, 2.6, "Pt 3.81", 0.56, 0.74], [389.1, -4.48, 2.53, "Pt 4.65", 0.85, 0.43], [431.1, null, null, null, 0.58, 0.65]]}}, "the_hardest_collision": {"about": "The step with the greatest force on the projectile, before anything had left. Its potential energy counts from the slab at rest and the projectile far away, and is a single point in each method on r²SCAN's structures. ", "fs": 161.1, "depth_Å": -1.97, "nearest_atom": "Pt", "distance_Å": 2.41, "r²SCAN_force_eV_per_Å": 4.7, "the_projectile's_kinetic_energy_eV": 1.93, "potential_energy_eV": {"r²SCAN": 1.58, "r²SCAN+rVV10": 1.25, "PBEsol": 1.06, "RPBE": 2.38}, "the_methods'_spread": "1.32 eV, which is 33% of the impact's energy"}, "starting_structure": {"about": "36 atoms at and beneath the first contact, relaxed in r²SCAN. All places are in Cartesian Å, with x and y from the aim, and z from the host's top. The line of flight crosses x = y = 0 at z = 2.00.", "cell": [[14.422, 2.776, 0.0], [-9.615, 11.102, 0.0], [0.0, 0.0, 23.0]], "atoms": ["Pt 2.43 2.64 0.00", "Pt 0.03 -1.53 0.00", "Pt -2.37 -0.14 0.00", "Pt -2.37 2.64 0.00", "Pt 4.84 1.25 0.00", "Pt 2.44 -2.91 0.00", "Pt 2.44 5.41 0.00", "Pt 4.84 4.03 0.00", "Pt 0.03 -4.30 0.00", "Pt -4.78 1.25 0.00", "Pt 0.03 1.25 0.00", "Pt 2.44 -0.14 0.00", "Pt 0.03 4.03 0.00", "Pt 4.84 -1.52 0.00", "Pt -2.37 -2.91 0.00", "Pt -2.37 5.41 0.00", "Pt 1.64 1.25 -2.33", "Pt -0.77 -0.13 -2.33", "Pt -0.77 2.64 -2.33", "Pt 1.63 -1.52 -2.33", "Pt 1.64 4.03 -2.33", "Pt 4.04 -0.13 -2.33", "Pt 4.04 2.64 -2.33", "Pt -3.17 1.25 -2.33", "Pt -0.77 -2.91 -2.33", "Pt -3.17 -1.52 -2.33", "Pt -0.77 5.42 -2.33", "Pt -3.17 4.03 -2.33", "Pt 4.04 -2.91 -2.33", "Pt 1.64 -4.30 -2.33", "Pt 0.83 -0.13 -4.62", "Pt 0.83 2.64 -4.62", "Pt -1.57 1.26 -4.62", "Pt 3.24 1.26 -4.62", "Pt -1.57 -1.52 -4.62", "Pt 3.24 -1.52 -4.62"]}, "run_times": ["r²SCAN relaxation in VASP (140 atoms): 4,048 s on 32 vCPUs (AMD EPYC).", "single points of a free atom or molecule in VASP, in several spin states (r²SCAN) (1 atoms): 139 s on 16 vCPUs (AMD EPYC).", "a leg of a r²SCAN trajectory in VASP, 2 runs (141 atoms): 4,982 to 12,172 s each on 32 vCPUs (AMD EPYC).", "single points in VASP (r²SCAN, r²SCAN+rVV10, PBEsol, RPBE), 2 runs (140 to 141 atoms): 1,139 to 1,498 s each on 32 vCPUs (AMD EPYC, Intel Xeon).", "single points of a free atom or molecule in VASP, in several spin states (r²SCAN, r²SCAN+rVV10, PBEsol, RPBE) (1 atoms): 111 s on 16 vCPUs (AMD EPYC).", "r²SCAN single point in VASP, with Bader's charges by critic2 (140 atoms): 1,088 s on 32 vCPUs (Intel Xeon)."]}